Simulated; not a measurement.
{"series": "Responses to fields and strains: HfO2 with 2 Al on cation sites and 2 Ta on cation sites, in a cell of 32 formula units, as a (001) film", "what_changes": "the strain", "about": "These values are gathered from the members' own records, and the series may have further members that aren't given here. A pair of members is compared in the methods that have both. The methods disagree on it if two put it in opposite orders, each by more than any stated margin, and it's otherwise too close to tell if one is within that margin. Signs are counted likewise. A percentage is null where the mean size is within the margin. Agreement between methods doesn't show that they're right.", "quantities": [{"quantity": "the polar phase's static permittivity normal to the film", "methods_and_checks": ["DFT, for one domain at 0 K, from structures that the learned potential PET-MAD proposed. Each functional has its own relaxations. Against measurements, the static permittivity of stress-free cells in r²SCAN+rVV10 had errors of −31 to +145% (8 values) in HfO2 and its alloys and −11 to +27% (6 values) in ZrO2 and its alloys."], "members": [{"member": "-2%", "r²SCAN+rVV10": 21.3, "r²SCAN": 22.0, "PBEsol": 22.2, "LDA": 21.0}, {"member": "0%", "r²SCAN+rVV10": 23.0, "r²SCAN": 24.4, "PBEsol": 23.9, "LDA": 22.2}, {"member": "2%", "note": "No value in r²SCAN+rVV10. It distorted past our own limits for counting it as that phase, or changed its variant."}], "agreement": {"margin": 0.2, "all methods": {"on_each_member's_sign": {"agree": 2, "disagree": 0}, "on_each_pair's_order": {"agree": 1, "disagree": 0}}, "r²SCAN against r²SCAN+rVV10": {"on_each_member's_sign": {"agree": 2, "disagree": 0}, "on_each_pair's_order": {"agree": 1, "disagree": 0}, "mean_difference": 1.05, "mean_absolute_difference_as_percent_of_the_mean_size": 4.7, "mean_absolute_difference_in_changes_between_members_as_percent_of_their_mean_size": 41.2}, "PBEsol against r²SCAN+rVV10": {"on_each_member's_sign": {"agree": 2, "disagree": 0}, "on_each_pair's_order": {"agree": 1, "disagree": 0}, "mean_difference": 0.9, "mean_absolute_difference_as_percent_of_the_mean_size": 4.1, "mean_absolute_difference_in_changes_between_members_as_percent_of_their_mean_size": 0.0}, "LDA against r²SCAN+rVV10": {"on_each_member's_sign": {"agree": 2, "disagree": 0}, "on_each_pair's_order": {"agree": 1, "disagree": 0}, "mean_difference": -0.55, "mean_absolute_difference_as_percent_of_the_mean_size": 2.5, "mean_absolute_difference_in_changes_between_members_as_percent_of_their_mean_size": 29.4}}}, {"quantity": "the polar phase's e33, in C/m²", "methods_and_checks": ["DFT, for one domain at 0 K, from structures that the learned potential PET-MAD proposed. Each functional has its own relaxations. Signs are for an axis along the polarisation, as counted from the fluorite structure. This quantity wasn't checked against measurements in HfO2 or ZrO2."], "members": [{"member": "-2%", "r²SCAN+rVV10": -0.83, "r²SCAN": -0.7, "PBEsol": -0.8, "LDA": -0.99}, {"member": "0%", "r²SCAN+rVV10": -1.52, "r²SCAN": -1.53, "PBEsol": -1.46, "LDA": -1.54}, {"member": "2%", "note": "No value in r²SCAN+rVV10. It distorted past our own limits for counting it as that phase, or changed its variant."}], "agreement": {"margin": 0.015, "all methods": {"on_each_member's_sign": {"agree": 2, "disagree": 0}, "on_each_pair's_order": {"agree": 1, "disagree": 0}}, "r²SCAN against r²SCAN+rVV10": {"on_each_member's_sign": {"agree": 2, "disagree": 0}, "on_each_pair's_order": {"agree": 1, "disagree": 0}, "mean_difference": 0.06, "mean_absolute_difference_as_percent_of_the_mean_size": 6.0, "mean_absolute_difference_in_changes_between_members_as_percent_of_their_mean_size": 20.3}, "PBEsol against r²SCAN+rVV10": {"on_each_member's_sign": {"agree": 2, "disagree": 0}, "on_each_pair's_order": {"agree": 1, "disagree": 0}, "mean_difference": 0.045, "mean_absolute_difference_as_percent_of_the_mean_size": 3.8, "mean_absolute_difference_in_changes_between_members_as_percent_of_their_mean_size": 4.3}, "LDA against r²SCAN+rVV10": {"on_each_member's_sign": {"agree": 2, "disagree": 0}, "on_each_pair's_order": {"agree": 1, "disagree": 0}, "mean_difference": -0.09, "mean_absolute_difference_as_percent_of_the_mean_size": 7.7, "mean_absolute_difference_in_changes_between_members_as_percent_of_their_mean_size": 20.3}}}, {"quantity": "the polar phase's d33 with its plane clamped, in pm/V", "methods_and_checks": ["DFT, for one domain at 0 K, from structures that the learned potential PET-MAD proposed. Each functional has its own relaxations. Signs are for an axis along the polarisation, as counted from the fluorite structure. This quantity wasn't checked against measurements in HfO2 or ZrO2."], "members": [{"member": "-2%", "r²SCAN+rVV10": -1.98, "r²SCAN": -1.66, "PBEsol": -2.0, "LDA": -2.36}, {"member": "0%", "r²SCAN+rVV10": -3.77, "r²SCAN": -3.84, "PBEsol": -3.8, "LDA": -3.83}, {"member": "2%", "note": "No value in r²SCAN+rVV10. It distorted past our own limits for counting it as that phase, or changed its variant."}], "agreement": {"margin": 0.05, "all methods": {"on_each_member's_sign": {"agree": 2, "disagree": 0}, "on_each_pair's_order": {"agree": 1, "disagree": 0}}, "r²SCAN against r²SCAN+rVV10": {"on_each_member's_sign": {"agree": 2, "disagree": 0}, "on_each_pair's_order": {"agree": 1, "disagree": 0}, "mean_difference": 0.125, "mean_absolute_difference_as_percent_of_the_mean_size": 6.8, "mean_absolute_difference_in_changes_between_members_as_percent_of_their_mean_size": 21.8}, "PBEsol against r²SCAN+rVV10": {"on_each_member's_sign": {"agree": 2, "disagree": 0}, "on_each_pair's_order": {"agree": 1, "disagree": 0}, "mean_difference": -0.025, "mean_absolute_difference_as_percent_of_the_mean_size": 0.9, "mean_absolute_difference_in_changes_between_members_as_percent_of_their_mean_size": 0.6}, "LDA against r²SCAN+rVV10": {"on_each_member's_sign": {"agree": 2, "disagree": 0}, "on_each_pair's_order": {"agree": 1, "disagree": 0}, "mean_difference": -0.22, "mean_absolute_difference_as_percent_of_the_mean_size": 7.7, "mean_absolute_difference_in_changes_between_members_as_percent_of_their_mean_size": 17.9}}}, {"quantity": "the monoclinic phase's static permittivity normal to the film, with its long axis (when stress-free) along the film's normal and its twofold axis in the film's plane", "methods_and_checks": ["DFT, for one domain at 0 K, from structures that the learned potential PET-MAD proposed. Each functional has its own relaxations. Against measurements, the static permittivity of stress-free cells in r²SCAN+rVV10 had errors of −31 to +145% (8 values) in HfO2 and its alloys and −11 to +27% (6 values) in ZrO2 and its alloys."], "members": [{"member": "-2%", "r²SCAN+rVV10": 14.9, "r²SCAN": 15.2, "PBEsol": 15.5, "LDA": 14.8}, {"member": "0%", "r²SCAN+rVV10": 15.3, "r²SCAN": 15.6, "PBEsol": 16.0, "LDA": 15.1}], "agreement": {"margin": 0.2, "all methods": {"on_each_member's_sign": {"agree": 2, "disagree": 0}, "on_each_pair's_order": {"agree": 1, "disagree": 0}}, "r²SCAN against r²SCAN+rVV10": {"on_each_member's_sign": {"agree": 2, "disagree": 0}, "on_each_pair's_order": {"agree": 1, "disagree": 0}, "mean_difference": 0.3, "mean_absolute_difference_as_percent_of_the_mean_size": 2.0, "mean_absolute_difference_in_changes_between_members_as_percent_of_their_mean_size": 0.0}, "PBEsol against r²SCAN+rVV10": {"on_each_member's_sign": {"agree": 2, "disagree": 0}, "on_each_pair's_order": {"agree": 1, "disagree": 0}, "mean_difference": 0.65, "mean_absolute_difference_as_percent_of_the_mean_size": 4.3, "mean_absolute_difference_in_changes_between_members_as_percent_of_their_mean_size": 25.0}, "LDA against r²SCAN+rVV10": {"on_each_member's_sign": {"agree": 2, "disagree": 0}, "on_each_pair's_order": {"agree": 1, "disagree": 0}, "mean_difference": -0.15, "mean_absolute_difference_as_percent_of_the_mean_size": 1.0, "mean_absolute_difference_in_changes_between_members_as_percent_of_their_mean_size": 25.0}}}, {"quantity": "the tetragonal phase's static permittivity normal to the film, with its fourfold axis in the film's plane", "methods_and_checks": ["DFT, for one domain at 0 K, from structures that the learned potential PET-MAD proposed. Each functional has its own relaxations. Against measurements, the static permittivity of stress-free cells in r²SCAN+rVV10 had errors of −31 to +145% (8 values) in HfO2 and its alloys and −11 to +27% (6 values) in ZrO2 and its alloys."], "members": [{"member": "0%", "note": "In every method the tetragonal cell has distorted with the cell's own period, and only 18 to 36% of the Hf and Zr that could have eight bonds keep them. That can halve its permittivity.", "r²SCAN+rVV10": 30.6, "r²SCAN": 27.4, "PBEsol": 28.8, "LDA": 34.6}, {"member": "2%", "note": "In every method the tetragonal cell has distorted with the cell's own period, and only 14 to 18% of the Hf and Zr that could have eight bonds keep them. That can halve its permittivity.", "r²SCAN+rVV10": 32.6, "r²SCAN": 35.5, "PBEsol": 36.2, "LDA": 37.6}], "agreement": {"margin": 0.3, "all methods": {"on_each_member's_sign": {"agree": 2, "disagree": 0}, "on_each_pair's_order": {"agree": 1, "disagree": 0}}, "r²SCAN against r²SCAN+rVV10": {"on_each_member's_sign": {"agree": 2, "disagree": 0}, "on_each_pair's_order": {"agree": 1, "disagree": 0}, "mean_difference": -0.15, "mean_absolute_difference_as_percent_of_the_mean_size": 9.7, "mean_absolute_difference_in_changes_between_members_as_percent_of_their_mean_size": 305.0}, "PBEsol against r²SCAN+rVV10": {"on_each_member's_sign": {"agree": 2, "disagree": 0}, "on_each_pair's_order": {"agree": 1, "disagree": 0}, "mean_difference": 0.9, "mean_absolute_difference_as_percent_of_the_mean_size": 8.5, "mean_absolute_difference_in_changes_between_members_as_percent_of_their_mean_size": 270.0}, "LDA against r²SCAN+rVV10": {"on_each_member's_sign": {"agree": 2, "disagree": 0}, "on_each_pair's_order": {"agree": 1, "disagree": 0}, "mean_difference": 4.5, "mean_absolute_difference_as_percent_of_the_mean_size": 14.2, "mean_absolute_difference_in_changes_between_members_as_percent_of_their_mean_size": 50.0}}}]}